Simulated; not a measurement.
{"formula": "La2Co2Ga", "space_group": "Immm", "property": "magnetic moments under pressure", "method": {"name": "r²SCAN, from cells of slightly less and more volume with the shape and atoms relaxed, at 0 K", "program": "dft", "known_error": "In our tests of r²SCAN on three strongly magnetic metals, the net moment's fall with pressure was within 12% of the measured one in two of them, but three times too small in YFe₂, and in 29 crystals whose d ln m/d ln V was 1 or more, another meta-GGA found no magnetic order in half, and typically differed by a factor of two in the rest."}, "notes": ["The remaining notes are on the crystal's structure and ground state.", "r²SCAN puts the magnetic metals Cr, Fe and Co too low in energy beside many of their compounds, so one that has been made can seem unstable, most of all where that element is among its competing phases.", "r²SCAN can give a metal moments that are too large, or that the real one lacks, and can choose the wrong order."], "caution": "The crystal's structure or ground state is in some doubt; see the notes after the results.", "values": {"log_moment_slope_with_log_volume": 3.19, "hydrostatic_bulk_modulus_GPa": 55.3}, "structure": {"cell": {"a": 4.21, "b": 5.775, "c": 8.6}, "sites": [["La", "4i", 0, 0, 0.3082], ["Co", "4g", 0, 0.2259, 0], ["Ga", "2b", 0, 0.5, 0.5]], "relaxed_in": "r²SCAN", "starting_structure": "a guess, made by putting other elements into another crystal's structure, and relaxing or resizing it with learned potentials"}, "ground_state": {"method": "r²SCAN", "program": "dft", "energy_above_hull_meV_per_atom": 148, "magnetic_order": "antiferromagnetic"}, "notes_on_the_results": {"notes": ["With 2% less and more volume (steps of 0.02 in ln V), and the shape and atoms relaxed, in the same magnetic order, the pressure changes by +1.15 and −1.06 GPa, which is a bulk modulus of 55.3 GPa. Each 1% of volume changes a by 0.14%, b by 0.42% and c by 0.44%.", "The integral of the spin density's size, which is 0.65 μB per atom, changes by −6.55% when squeezed and by +6.20% when stretched, so d ln m/d ln V is 3.19.", "The remaining notes are on the crystal's structure and ground state.", "Another structure of this formula, one from Alexandria in space group C2/c, lies 30 meV per atom below the crystal.", "In its magnetic order, a distortion strains the crystal by up to 0.5% and shifts atoms by up to 0.01 Å, which is averaged out in the structure that is given."]}, "run_times": {"this_property": ["r²SCAN relaxation in a fixed cell, 9 runs (10 atoms, 384 k-points, spin-polarised): from 18 s (2 steps) to 74 s (4 steps) on 16 vCPUs, summing to 8.1 min."]}}